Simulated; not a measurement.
{"formula": "Nb2CoGa3", "space_group": "P6_3/mmc", "property": "magnetic ground state among collinear orders", "method": {"name": "r²SCAN", "program": "dft", "known_error": "On metals of V to Ni other than oxides and halides in our tests, it told rightly whether a magnet has a net moment or is an antiferromagnet in 82 of 96, made strong magnets' net moments 14% too large on average, and gave moments to 13 of 22 that have no magnetic order. Its competing phases and elements may have used any of our builds. Put on one zero, their energies agreed within 0.13 meV per atom in nine of ten, but about one magnetic run in fifty ended in another state."}, "notes": ["The moments are spins alone, and a site's is that within a sphere whose radius is about 0.4 of its atom's shortest bond.", "Plain r²SCAN's moments in the antiferromagnetic metals that we tested were about right where the measured ones are large, but 1 to 2 μB too high where those are about 2 μB or less. Plain r²SCAN also gives moments, small or large, to many metals that have no magnetic order."], "caution": "Some of these results are doubtful; see the notes after them.", "values": {"magnetic_order": "antiferromagnetic", "kind_of_order_is_decided_in_this_method": true, "net_moment_μB_per_formula_unit": 0.0, "site_moments_μB": {"Nb": [0.24, -0.24, 0.1, -0.1], "Co": [1.26, -1.26]}, "list_of_orders": [{"order": "the ground state's order (spins opposed in half of the Co–Co pairs at 3.94 Å and none at 5.06 Å)", "energy_meV_per_magnetic_atom": -16.5}, {"order": "parallel spins", "energy_meV_per_magnetic_atom": 0}, {"order": "spins opposed in all of the Co–Co pairs at 3.94 Å and none at 5.06 Å", "energy_meV_per_magnetic_atom": 5.0}, {"order": "spins opposed in all of the Co–Co pairs at 3.94 Å and 2/3 at 5.06 Å", "energy_meV_per_magnetic_atom": 24}]}, "structure": {"cell": {"a": 5.056, "c": 7.892}, "sites": [["Nb", "4f", "1/3", "2/3", 0.0673], ["Co", "2a", 0, 0, 0], ["Ga", "6h", 0.8316, 0.6632, 0.25]], "relaxed_in": "r²SCAN", "starting_structure": "a calculated one from the Alexandria database"}, "ground_state": {"method": "r²SCAN", "program": "dft", "energy_above_hull_meV_per_atom": 0}, "notes_on_the_results": {"notes": ["By their coarse meshes of k-points, the list's energies can be several meV off.", "Spins are opposed in half of the Co–Co pairs at 3.95 Å and in none at 5.06 Å. The spins form (001) layers 3.9 Å apart, two up and two down.", "This is the lowest state found from seven collinear starts. The list's distances and energies, per Co, are from rougher runs with fewer k-points, on the structure relaxed from parallel spins. With the two compared states relaxed and with the full k-points, this state lies 17.7 meV per Co below parallel spins. The list leaves out further states, from +29 up."]}}